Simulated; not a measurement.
{"formula": "Sm2CoScO6", "space_group": "P2_1/c", "property": "point defect", "of": {"defect": "Sm on Sc's site"}, "method": {"name": "r²SCAN supercell at one k-point, searched from several starting structures in PBEsol, corrected for its size, and set against HSE06's band edges, with the 4f electrons of Sm held in the core, as many as Sm³⁺ has", "program": "VASP 6.6.1, with our DFT code for the band edges and the permittivity, and pydefect 0.10.1 for the correction", "known_error": "This sort of defect wasn't checked systematically, but donors' levels deeper than 0.1 eV were 0.4 eV from measured ones on average, and anion vacancies' 0.6 eV; any level at which the 4f shell of Sm gains or loses an electron is missing, and so is any charge that needs one; formation energies were 0.5 eV off for Schottky and Frenkel pairs, nearly all in halides, and a like calculation of neutral oxygen vacancies was 0.8 eV off."}, "notes": ["Charges from +2 to −2 were calculated, in a supercell of 80 atoms whose images lie 10.8 Å apart. There, at one mean-value k-point, away from Γ, VASP relaxed 16 defect structures with PBEsol, and then, with r²SCAN, the best at each charge that the defect held. A relaxation stops, often at its first step in the second functional, once it is predicted to gain under 4 meV more in the first or 8 meV in the second, and that gain is counted. One that runs out of steps may have up to 50 meV left. The size correction (after Kumagai and Oba) uses a static permittivity of 17.7 to 19.8 by axis.", "Aligned by the mean electrostatic potential, HSE06's valence-band top lies 1.56 eV below r²SCAN's, and its conduction-band bottom 0.74 eV above r²SCAN's, whose gap is 2.01 eV with the supercell's settings. The 4f electrons of Sm are held in the core, so any band edge, level or trapping that they would bring is left out. Unless it is said below, a deep level stays put while those edges move, so its depth changes by that edge's shift.", "This method has missed carriers that trap themselves on low-spin Co in its oxides, so it may miss one on Co here, and a level near a band edge may in truth be deeper.", "O₂ is taken as no richer than at 1000 K and 1 bar, and all else is at 0 K.", "The remaining notes are on the crystal's structure and ground state.", "Sm is calculated as trivalent, with its 4f electrons held in the core, so their moment and levels are left out. Its PAW file is pslibrary's, regenerated with an added f projector that was set by agreement with VASP.", "Sm's empty 4f level may really lie below the conduction band, and narrow the gap.", "The gap in r²SCAN is usually too narrow, unless a real 4f level lies inside it."], "caution": "Some of these results are doubtful; see the notes after them.", "values": {"host_band_gap_eV": 4.3, "stable_charges": [0], "further_charges_may_be_stable": true, "transition_levels": [], "formation_energy_with_fermi_level_at_valence_band_top_eV": {"0": 1.86}, "formation_energy_with_fermi_level_in_mid_gap_eV": 1.86, "growth_for_these_energies": {"favours_the_defect": "most", "chemical_potentials_from_elements_at_0_K_eV": {"Sm": -6.15, "Sc": -6.63}, "in_equilibrium_with": ["the phases into which the crystal would decompose, in its place", "solid SmScO₃ from the Materials Project", "solid Sm₂O₃ from the Materials Project"]}, "opposite_growth": {"chemical_potentials_from_elements_at_0_K_eV": {"Sm": -7.73, "Sc": -7.89}, "in_equilibrium_with": ["the phases into which the crystal would decompose, in its place", "solid SmScO₃ from the Materials Project", "solid Sc₂O₃ from the Materials Project"], "adds_to_formation_energy_eV": 0.32}}, "structure": {"cell": {"a": 5.378, "b": 5.567, "c": 9.348, "beta": 124.58}, "sites": [["Sm", "4e", 0.2346, 0.0569, 0.7495], ["Co", "2a", 0, 0, 0], ["Sc", "2d", 0.5, 0, 0.5], ["O", "4e", 0.143, 0.2135, 0.4504], ["O", "4e", 0.2396, 0.6965, 0.4523], ["O", "4e", 0.3322, 0.0264, 0.2398]], "relaxed_in": "r²SCAN", "starting_structure": "a calculated one from the Alexandria database"}, "ground_state": {"method": "r²SCAN", "program": "our DFT code", "energy_above_hull_meV_per_atom": 9, "magnetic_order_without_4f_moments": "none"}, "notes_on_the_results": {"notes": ["It isn't clear whether one of its orbitals shifts with a band edge from r²SCAN to HSE06, which leaves its donor level (between 2.78 and 3.75 eV below the conduction-band bottom) unsettled.", "At a charge of 0, it has 6 O at 2.21 Å, where Sc had 6 O at 2.07 Å. At a charge of +1, with one unpaired electron and 77% of the atoms' spin on six Co, it has 6 O at 2.22 Å, where Sc had 6 O at 2.07 Å.", "These energies put the crystal 9 meV per atom above its competing phases of other formulas, which is within the functional's error, so it is taken as level with them, which narrows the chemical potentials' range or fixes them.", "At a charge of +1 the defect can capture an electron from the conduction-band bottom, which frees 2.78 eV. Its luminescence isn't settled, since its level (+1/0) turns on whether one of its orbitals moves with a band edge, which is in doubt, so these numbers are only for information. The atoms then move, by 0.8 amu^½ Å in mass-weighted distance, and give 0.25 eV to phonons, so the emission peaks at 2.53 eV. Of that relaxation, 0.19 eV is the correction for the cell's size, mostly for the ions' polarisation beyond it. The motion and its forces are only those within the cell. They relax too little within the cell for the phonons' energy to be told from noise, but by a classical estimate the band is 0.27 eV wide at half its height at 300 K. As it came, that energy is 61 meV, for a Huang–Rhys factor of 4.1, which is only for information. The two states' parabolas cross 6.4 eV up, which is the classical barrier to capture without light. Any error in HSE06's gap passes into these energies.", "At a charge of +1, but for the move of the valence-band top to HSE06's, holes are bound hardly more deeply than in the perfect crystal, if at all, and may lie on the host. So that charge isn't counted. Whether a charge more positive than 0 is stable isn't known, since that turns on an energy that this method can't give.", "These numbers aren't settled, and are only for information. With the Fermi level at the valence-band top, the formation energy came out at 0.55 eV at a charge of +2 and 0.34 eV at +1. Counted from the valence-band top, the runs put the level (+1/0) at 1.52 eV.", "An electron that might trap itself beside it wasn't sought. Only the nearest neighbours are listed, so longer bonds may be left out. The host's Co may turn high-spin beside a defect, which wasn't sought, so lower states may have been missed. HSE06 may make the gap of a non-magnetic compound of Co far too wide, as it does pyrite's by over 1 eV, so levels may lie nearer one edge or both than is given. The edges' error also passes into the formation energies of charged states, and of those with a shallow or localised carrier."]}, "run_times": {"this_property": ["Our DFT code, r²SCAN single point (20 atoms, 36 k-points): 12 s on 4 vCPUs (Intel Xeon).", "Our DFT code, HSE06 single point with band energies (20 atoms, 54 k-points, bands at 3 k-points): 1.9 min on 16 vCPUs (AMD EPYC).", "Our DFT code, r²SCAN single point with band energies (20 atoms, 90 k-points, bands at 4 k-points): 24 s on 4 vCPUs (Intel Xeon).", "Our DFT code, r²SCAN DFPT Γ-point phonons, permittivity and Born charges with their ground state (20 atoms, 72 k-points, 288-point k-mesh for the field's response in a reduced basis): 17 min on 16 vCPUs (Intel Xeon).", "pydefect, finite-size charge corrections, 19 runs: 1 to 3 s each on 4 vCPUs (AMD EPYC), summing to 46 s.", "Its runs, timed or not, include those on the perfect crystal, and any on an element, but not those behind its hull of competing phases."]}}